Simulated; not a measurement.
{"formula": "NiRh3Pt12", "space_group": "P4/mmm", "property": "magnetocrystalline anisotropy and orbital moments", "method": {"name": "r²SCAN with spin–orbit coupling, in the projected form, by second variation, summed by tetrahedra, without the spins' canting", "program": "dft", "known_error": "On 20 ferromagnetic metals in our tests, given their measured structures and orders, it had the measured easy direction for 16 and the anisotropy constant within a factor of two for 10, but another order can reverse its sign. r²SCAN has no unique form for spins that can tilt. On 60 random magnets with small cells, in the DFT code but with smearing, older PAW data and coarser k-meshes, the spin–orbit part in its multicollinear form, which we trust less, differed from the projected form's by a median of 21%, and had the other sign for 6."}, "notes": ["The anisotropy is for 0 K, and includes the dipolar energy. We haven't tested the orbital moments against measurements.", "An element's sites are numbered as they come in the structure.", "The remaining notes are on the crystal's structure and ground state.", "The magnetic orders were compared without spin–orbit coupling, which is strong on Rh, and can change which is lowest.", "r²SCAN can give a metal moments that are too large, or that the real one lacks, and can choose the wrong order."], "caution": "Some of these results are doubtful; see the notes after them.", "values": {"anisotropy_constant_MJ_per_m3": -0.37, "anisotropy_energy_meV_per_magnetic_atom": -0.14, "easy_plane_at_right_angles_to": "c", "direction_is_clear_of_the_k_point_error": true, "field_that_turns_it_out_of_the_plane_T": 2.6, "spin_magnetisation_T": 0.36, "orbital_moments_μB": {"spins along c": {"Ni": 0.025, "Rh1": 0.053, "Rh2": 0.03, "Pt1": 0.095, "Pt2": 0.046, "Pt3": 0.067, "Pt4": 0.075, "Pt5": 0.066}, "spins along [110]": {"Ni": -0.013, "Rh1": 0.045, "Rh2": 0.045, "Pt1": 0.077, "Pt2": 0.075, "Pt3": 0.068, "Pt4": 0.083, "Pt5": 0.061}}}, "structure": {"cell": {"a": 3.894, "c": 15.606}, "sites": [["Ni", "1a", 0, 0, 0], ["Rh", "1b", 0, 0, 0.5], ["Rh", "2g", 0, 0, 0.2487], ["Pt", "1c", 0.5, 0.5, 0], ["Pt", "1d", 0.5, 0.5, 0.5], ["Pt", "2h", 0.5, 0.5, 0.2477], ["Pt", "4i", 0, 0.5, 0.1219], ["Pt", "4i", 0, 0.5, 0.3742]], "relaxed_in": "r²SCAN", "starting_structure": "a calculated one from the Alexandria database"}, "ground_state": {"method": "r²SCAN", "program": "dft", "energy_above_hull_meV_per_atom": 10, "magnetic_order": "ferromagnetic"}, "notes_on_the_results": {"notes": ["Spin–orbit coupling is added to the collinear state by second variation. In r²SCAN the spin moments within atomic spheres are Ni 1.08, Rh1 0.53, Rh2 0.89, Pt1 0.35, Pt2 0.39, Pt3 0.33, Pt4 0.35, Pt5 0.35 μB. The magnetic atoms are taken to be those of Ni, Rh1 and Rh2.", "The spins lie in the plane at right angles to c. Along c they cost 0.136 meV per magnetic atom more, so K = −0.368 MJ/m³, to within about 0.105 from the k-points and how they are summed. Within the plane, [110] is easier than a by 0.132 meV per magnetic atom.", "In meV per magnetic atom, the energy along [110] less that along c is made of −0.138 from spin–orbit coupling in second variation with smearing, +0.002 from removing the smearing and +0.000 from the dipolar fields between the atoms (without a sample's shape). Half the change in each element's spin–orbit energy is Ni +0.189, Rh +0.013, Pt −0.619. That splits what two elements cause together equally between them, and would add up to the first part if second order were exact. Here the shares add up to −0.417, which is far from it, so they are at best a rough guide to which element causes the anisotropy.", "Orbital moments are means over a site's atoms, projected on orthogonalised (Löwdin) atomic orbitals, in second variation, and positive where parallel to the atom's spin.", "As a magnet it has no easy axis, and so no magnetic hardness.", "The elements' parts add up to far more than the first part, as second order isn't enough, so second variation may be far off a self-consistent result.", "The dipolar part is summed over the spin density of the run without spin–orbit coupling. It leaves out each atom's field on itself, taking an atom to be all the points that lie nearest to it.", "In its projected form, r²SCAN sees the spin density only along the direction that is being tested, so a tilt of the spins away from that direction has no exchange field. Symmetry lets the spins cant when they lie along some of these directions. The projected form leaves out the energy of that canting, which can exceed the whole anisotropy, and reverse its sign.", "By the DFT code's own check, second variation's spin–orbit part may be off even in sign, through terms of higher order in the coupling or too coarse a k-mesh.", "By the DFT code's own check, the state without spin–orbit coupling may be unstable. No lower one was sought, and it could have another anisotropy.", "The finest k-mesh has 5,400 points. The directions' energies are summed on it by tetrahedra, which have no smearing but converge more slowly with the k-mesh. The density, the spin and orbital moments and the elements' shares have a Gaussian smearing of 0.1 eV. The PAW data and the cutoff, of 627 eV, are the defaults of the DFT code."]}, "run_times": {"this_property": ["r²SCAN single point (16 atoms, 200 k-points, spin-polarised): 91 s on 8 vCPUs (Intel Xeon).", "NumPy and SciPy, dipolar sum over the spin density: 12 s on 8 vCPUs (Intel Xeon).", "r²SCAN single point with force-theorem magnetic anisotropy, continued from the converged state, 2 runs (16 atoms, 200 k-points, spin-polarised): 10 min (1,600-point k-mesh for the non-self-consistent bands) and 22 min (5,400-point k-mesh for the non-self-consistent bands) on 8 vCPUs (Intel Xeon).", "Together these used 4.5 vCPU-hours."]}}